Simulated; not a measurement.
{"formula": "Ca2ZnWN4", "space_group": "Pmn2_1", "property": "second-order optical susceptibility", "method": {"name": "r²SCAN perturbation theory to third order, for the electrons at low frequency with the ions held", "program": "The DFT code, with our own scripts for the figures over directions", "known_error": "In our tests on 17 crystals with gaps over 1.5 eV in r²SCAN, a main entry was typically 15% from the one measured with infrared light and at worst 3 times it, in NaNO₂, and small entries were far rougher."}, "notes": ["The response has local fields but no excitons, and keeps r²SCAN's own gap, which is about 2.7 eV on its k-mesh, though a mesh can miss the band edges.", "d is half of χ⁽²⁾, in Voigt's notation with x, y and z along a, b and c. Symmetry, and Kleinman's at low frequency, gives the entries that aren't listed, and all change sign in the inverted crystal.", "A powder's d is Kurtz and Perry's root mean square over orientations, which ignores phase matching. The largest d is a size, without its sign.", "The values leave out spin–orbit coupling.", "The remaining notes are on the crystal's structure and ground state.", "The gap in r²SCAN is typically 20 to 30% too narrow, by our tests."], "caution": "The crystal's structure or ground state is in some doubt; see the notes after the results.", "structure": {"cell": {"a": 6.98, "b": 6.327, "c": 5.475}, "sites": [["Ca", "4b", 0.2477, 0.1827, 0], ["Zn", "2a", 0, 0.3376, 0.4849], ["W", "2a", 0, 0.6608, 0.9805], ["N", "2a", 0, 0.3963, 0.1231], ["N", "2a", 0, 0.6231, 0.6468], ["N", "4b", 0.2292, 0.8104, 0.0544]], "relaxed_in": "r²SCAN", "starting_structure": "a calculated one from the Alexandria database"}, "values": {"powder_d_pm_per_V": 3.56, "largest_d_with_pump_and_harmonic_polarised_alike_pm_per_V": 6.39, "light_polarised_for_that_d": "along c", "d_pm_per_V": {"d33": -6.39, "d32": 3.71, "d31": 2.84}, "refractive_indices_for_light_polarised": {"along a": 2.379, "along b": 2.191, "along c": 2.29}, "miller_ratio_pm_per_V": 0.047}, "ground_state": {"method": "r²SCAN", "program": "dft", "energy_above_hull_meV_per_atom": 58, "magnetic_order": "none"}, "notes_on_the_results": {"notes": ["Miller's ratio is the powder's d over the cube of the mean linear susceptibility. The run bounds its own numerical error at 0.01 pm/V in an entry of d.", "The remaining notes are on the crystal's structure and ground state.", "In a separate calculation of its elastic constants at 0 K, a strain lowered the structure's energy, so it came out mechanically unstable. These values are for it undistorted.", "The crystal lies 58 meV per atom above another structure of this formula, one from our own calculations in space group P2_1/m."]}, "run_times": {"this_property": ["r²SCAN DFPT Raman tensors and χ⁽²⁾ with their ground state (16 atoms, 80 k-points, further k-points of its own for the field's response): 1.9 min on 16 vCPUs (AMD EPYC)."]}}